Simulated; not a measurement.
{"formula": "ZnGa2Se4", "space_group": "P-42m", "property": "point defect", "of": {"defect": "Zn on Ga's site"}, "method": {"name": "r²SCAN supercell at one k-point, searched from several starting structures in PBEsol, corrected for its size, and set against HSE06's band edges", "program": "VASP 6.6.1, with our DFT code for the band edges and the permittivity, and pydefect 0.10.1 for the correction", "known_error": "This sort of defect wasn't checked systematically, but donors' levels deeper than 0.1 eV were 0.4 eV from measured ones on average, and anion vacancies' 0.6 eV, and localised holes were up to 0.8 eV too deep; formation energies were 0.5 eV off for Schottky and Frenkel pairs, nearly all in halides, and a like calculation of neutral oxygen vacancies was 0.8 eV off."}, "notes": ["Charges from +1 to −1 were calculated, in a supercell of 56 atoms whose images lie 11.3 Å apart. There, at one mean-value k-point, away from Γ, VASP relaxed eight defect structures with PBEsol, and then, with r²SCAN, the best at each charge that the defect held. A relaxation stops, often at its first step in the second functional, once it is predicted to gain under 4 meV more in the first or 8 meV in the second, and that gain is counted. One that runs out of steps may have up to 50 meV left. The size correction (after Kumagai and Oba) uses a static permittivity of 9.9 to 10.2 by axis.", "Only the nearest neighbours are listed, so longer bonds may be left out.", "The remaining notes are on the crystal's structure and ground state.", "The gap in r²SCAN is typically 20 to 30% too narrow, by our tests."], "caution": "Some of these results are doubtful; see the notes after them.", "values": {"host_band_gap_eV": 2.17, "stable_charges": [0, -1], "further_charges_may_be_stable": true, "transition_levels": [{"charges": "0/-1", "above_valence_band_eV": 0.53, "below_conduction_band_eV": 1.64}], "formation_energy_with_fermi_level_at_valence_band_top_eV": {"0": 0.87, "-1": 1.4}, "formation_energy_with_fermi_level_in_mid_gap_eV": 0.31, "growth_for_these_energies": {"favours_the_defect": "most", "chemical_potentials_from_elements_at_0_K_eV": {"Zn": -1.7, "Ga": -1.82}, "in_equilibrium_with": ["elemental Se", "solid ZnSe from the Materials Project"]}, "opposite_growth": {"chemical_potentials_from_elements_at_0_K_eV": {"Zn": -1.07, "Ga": -0.64}, "in_equilibrium_with": ["solid Ga₇Se₁₀ (structure by analogy)", "solid GaSe from the Materials Project"], "adds_to_formation_energy_eV": 0.55}, "unpaired_electrons": {"0": 1, "-1": 0}, "capture_of_a_carrier": {"charge_before": 0, "captures": "electron", "zero_phonon_line_eV": 1.64, "relaxation_energy_eV": 0.39, "mean_phonon_energy_meV": 18, "huang_rhys_factor": 21.5, "classical_barrier_to_nonradiative_capture_eV": 1.0, "emission_peak_if_radiative_eV": 1.25, "emission_width_at_300_K_eV": 0.34}}, "structure": {"cell": {"a": 5.463, "c": 5.635}, "sites": [["Zn", "1a", 0, 0, 0], ["Ga", "2f", 0.5, 0, 0.5], ["Se", "4n", 0.2659, 0.2659, 0.2394]], "relaxed_in": "r²SCAN", "starting_structure": "a calculated one from the Alexandria database"}, "ground_state": {"method": "r²SCAN", "program": "our DFT code", "energy_above_hull_meV_per_atom": 9, "magnetic_order": "none"}, "notes_on_the_results": {"notes": ["Aligned by the mean electrostatic potential, HSE06's valence-band top lies 0.29 eV below r²SCAN's, and its conduction-band bottom 0.22 eV above r²SCAN's, whose gap is 1.67 eV with the supercell's settings. Unless it is said below, a deep level stays put while those edges move, so its depth changes by that edge's shift.", "At the level (0/−1) the hole is localised on a single Se (one with 1 Ga and 2 Zn neighbours), though it is at the point of spreading. Its energy is taken from the orbital that it empties, in the distorted cell with that orbital filled, since r²SCAN would spread it out, and moves with the valence-band top from r²SCAN to HSE06. It isn't known whether the defect can turn positive, since no starting structure put a second hole into the first one's distortion.", "At a charge of −1, it has 4 Se at 2.45 Å, where Ga had 4 Se at 2.43 Å. At a charge of 0 the defect has the localised hole. 46% of its orbital is on one Se, with 23% in all on two more Se nearby. The first Se's bond to Ga, of 2.39 Å, lengthens by 0.05 Å, and its 2 bonds to Zn, of 2.42 to 2.44 Å, lengthen by 0.07 Å. The Se moves 0.27 Å relative to those neighbours.", "At a charge of 0 the defect can capture an electron from the conduction-band bottom, which frees 1.64 eV. The atoms then move, by 3.8 amu^½ Å in mass-weighted distance, and give 0.39 eV to phonons, so the emission peaks at 1.25 eV. Of that relaxation, 0.09 eV is the correction for the cell's size, mostly for the ions' polarisation beyond it. The motion and its forces are only those within the cell. By the forces that set off that motion, the phonons' mean energy is 18 meV, and so the Huang–Rhys factor is 22. That makes the band 0.20 eV wide at half its height in the cold, and 0.34 eV at 300 K. The two states' parabolas cross 1.0 eV up, which is the classical barrier to capture without light. Any error in HSE06's gap passes into these energies. Stiff modes rule the phonons' mean energy, so the Huang–Rhys factor is a lower bound. In our tests in GaN, this method's emission peaks were 0.15 to 0.9 eV too low.", "With the Fermi level less than 0.77 eV below the conduction-band bottom its energy is below zero, so it would form until it had pushed the Fermi level back.", "The remaining notes are on the crystal's structure and ground state.", "The crystal lies 9 meV per atom above another structure of this formula, one from the Materials Project in space group I-4."]}, "run_times": {"this_property": ["Our DFT code, r²SCAN single point (7 atoms, 54 k-points): 7 s on 4 vCPUs (Intel Xeon).", "Our DFT code, HSE06 single point with band energies, 2 runs (7 atoms, 54 k-points, bands at 1 k-point): 20 to 42 s each on 16 vCPUs.", "Our DFT code, r²SCAN single point with band energies (7 atoms, 108 k-points, bands at 4 k-points): 8 s on 4 vCPUs (Intel Xeon).", "Our DFT code, r²SCAN DFPT Γ-point phonons, permittivity and Born charges with their ground state (7 atoms, 5×5×5 k-mesh, further k-points of its own for the field's response): 29 s on 16 vCPUs (AMD EPYC).", "pydefect, finite-size charge corrections, 11 runs: 2 to 4 s each on 4 vCPUs (AMD EPYC), summing to 28 s.", "Its runs, timed or not, include those on the perfect crystal, and any on an element, but not those behind its hull of competing phases."]}}